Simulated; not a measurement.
{"material": "amorphous SiO₂/largely crystalline HfO₂ with an oxide layer of 50% Dy and 50% P", "family": "dipole layers between amorphous silica and largely crystalline hafnia", "design": {"dopant": "Dy", "codopant": "P", "share": 50}, "added_cations_1e14_per_cm2": {"Dy": 3.63, "P": 3.63}, "method": "Learned potentials made this structure. NEP89 quenched the two films, and PET-MAD relaxed them, and then, with every mass set to 25 u, melted the middle of the stack at 5000 K, held it at 3200 K for 4.5 ps, cooled it to 1400 K in 9 ps and then to 100 K, and relaxed it. r²SCAN in our DFT code at 500 eV (PAW, Γ point, dipole correction) then relaxed it for up to 12 steps, towards 0.12 eV/Å. Atoms tagged 0 stayed where the potentials put them, and those tagged 2 moved as one body. The undoped stacks' and crystalline oxides' values were calculated beforehand in our DFT code, with the same PAW files. A threshold shift is the vacuum step of a blank, which is the same stack with a layer of HfO₂, less this stack's. The learned potential is poor for open 4f shells, so it melted Y in place of Dy, and only the DFT relaxation tells the two apart. There Dy is trivalent, with its 4f electrons held in the core, so their levels are left out of the gap. In trials with P alone, no chain of bonds joined the silica to the hafnia in 3 of 16 cells. The shift of such a cell is that of two separate faces with the oxide between them, and not of a bonded gate stack.", "check_against_measurements": "This method missed its check: for six elements, differences between mean shifts were 0.32 V off, where 0.25 was allowed and predicting no change gives 0.44. That supports a large change's direction, and not its size. The other quantities are unchecked. Measured with Dy alone, in other stacks: about −0.25 V from a 1 nm cap, of which an unknown share reached the interface (Van Elshocht et al., Journal of Vacuum Science and Technology B 27, 209, 2009). No measured shift was compared for P.", "limits": "There is no silicon channel, gate metal or fixed charge, and the layer was put at the interface by hand. The potentials have no explicit long-range electrostatics. PET-MAD's energies favour large dipoles more than r²SCAN's do, so it probably exaggerates differences between layers. The slab's free faces can set its gap. The melt's height is fixed by an assumed volume for each oxide, which the added thickness mostly repeats.", "note": "This is one small glass. Its step scatters from glass to glass by 0.6 to 1.2 V, depending on the layer, so only the mean of many is a prediction. A state's shares are as our DFT code divides it among the atoms, and another division would give other shares.", "caution": "Some of these results are doubtful; see the notes after them.", "zero_of_the_shifts": "The blank only adds HfO₂ to HfO₂, which should shift nothing, yet its vacuum step lies 0.26 ± 0.05 V from that of the stack with no layer, for an unknown cause. So the zero of these shifts is unsure by about that much, and those from the blank were mostly more negative than the measured ones. This layer's mean shift is negative from the blank and positive from the stack with no layer, so the calculation doesn't show which way it moves a threshold.", "threshold_shift_of_all_cells_V": {"mean": -0.204, "standard_error": 0.08, "cells": 128, "mean_from_the_stack_with_no_layer": 0.061}, "r2SCAN": {"vacuum_step_hafnia_less_silica_eV": -2.556, "slab_gap_eV": 3.498, "highest_filled_state_shares": {"O": 0.95, "Si": 0.04, "Hf": 0.0, "P": 0.0, "Dy": 0.02}, "lowest_empty_state_shares": {"O": 0.4, "Si": 0.0, "Hf": 0.6, "P": 0.0, "Dy": 0.0}, "threshold_shift_V": 0.896, "largest_force_left_eV_per_angstrom": 0.063, "dopants": {"Dy": {"effective_coordination_number": 5.76, "oxygen_bond_angstrom": 2.322, "share_of_its_oxygens_on_Si": 0.29, "share_of_its_oxygens_on_Hf": 0.43}, "P": {"effective_coordination_number": 3.94, "oxygen_bond_angstrom": 1.54, "share_of_its_oxygens_on_Si": 0.12, "share_of_its_oxygens_on_Hf": 0.5}}, "Si_O_Si_bridges": 45, "oxygens_on_one_Si": 6, "O_O_bonds": 0}, "structure_from_the_learned_potentials": {"cell_angstrom": [10.5, 10.5, 30.0], "elements": "O O O O O O Si O O O O Si O Si O O O O O O Si Si O O O Si O O Si Si O O Si O O O Si Si O O O Si O Si O Si O O O O O Si Si Si O O Si Si O Si O Si O Si O O O Si O O O Si O Hf Hf O O Hf O Hf Hf O O Hf O O Hf O O O O O Hf Hf Hf O O O O O O Hf O Hf O O O Hf O Hf O Hf Hf Hf O O Hf O O O O O O Hf O O O O O O O O Hf O O O Hf Hf O O Hf Hf O O O O P Dy P O O O O P O O O O Dy P Dy Dy O O O O O O", "tags": "011100101001001010101011100101000010110010110100011001110010010011011101122211221122222221111111222122221222111221111121211112221121122121222111111111111111111111111111", "positions_angstrom": [[5.513, 0.102, 5.591], [1.819, 1.61, 10.754], [8.825, 8.693, 11.175], [6.488, 7.355, 10.308], [1.048, 9.253, 6.355], [4.401, 6.578, 8.479], [4.332, 3.507, 9.683], [0.268, 1.223, 5.55], [5.394, 0.397, 12.293], [9.171, 1.807, 7.536], [7.974, 6.078, 5.422], [4.17, 10.258, 13.087], [6.774, 4.021, 6.4], [9.333, 6.546, 8.164], [6.842, 2.632, 11.745], [2.059, 8.61, 8.668], [0.075, 0.202, 12.211], [5.366, 3.629, 8.482], [9.134, 6.594, 9.762], [2.837, 3.448, 9.042], [5.155, 7.7, 9.448], [8.251, 4.642, 6.2], [4.367, 4.826, 10.714], [7.798, 6.112, 12.059], [5.63, 6.397, 14.253], [6.03, 10.327, 8.605], [4.247, 4.987, 6.437], [6.481, 0.429, 10.025], [10.263, 1.562, 8.689], [2.292, 8.136, 10.172], [8.074, 7.434, 7.609], [4.642, 2.486, 6.183], [9.298, 1.867, 5.916], [9.106, 3.44, 5.478], [1.85, 2.043, 13.271], [2.879, 0.58, 6.09], [5.92, 1.459, 11.18], [2.953, 5.451, 11.336], [4.71, 0.629, 8.065], [7.489, 8.835, 5.495], [3.983, 9.486, 16.073], [4.408, 0.924, 6.475], [0.981, 8.833, 10.84], [3.321, 2.43, 13.856], [7.22, 0.104, 7.552], [4.297, 7.143, 13.761], [5.75, 8.758, 8.368], [9.016, 5.047, 7.59], [2.831, 7.26, 6.534], [4.327, 3.422, 13.192], [2.729, 10.25, 12.344], [1.318, 0.357, 6.47], [1.547, 7.996, 7.261], [1.651, 3.094, 10.134], [3.464, 6.244, 12.677], [1.874, 4.212, 11.327], [7.268, 7.373, 6.176], [4.265, 6.544, 6.857], [9.786, 0.35, 9.752], [5.257, 3.793, 6.869], [1.049, 0.831, 8.007], [8.065, 7.179, 10.893], [5.643, 7.14, 6.215], [7.098, 10.354, 5.94], [4.598, 2.18, 10.533], [3.942, 8.348, 10.391], [0.276, 7.023, 7.544], [1.556, 0.875, 12.17], [2.159, 6.543, 10.449], [0.211, 2.975, 9.385], [8.124, 0.929, 5.278], [10.09, 9.736, 10.939], [2.388, 1.843, 20.603], [0.433, 1.823, 24.291], [0.434, 7.078, 24.289], [5.686, 2.976, 24.713], [0.908, 10.247, 18.839], [5.745, 3.252, 19.374], [9.188, 8.228, 24.714], [9.185, 9.663, 23.186], [0.572, 0.688, 20.656], [9.25, 10.278, 20.976], [2.179, 8.226, 24.716], [7.433, 7.079, 24.294], [7.433, 0.574, 22.705], [3.933, 0.574, 22.703], [2.184, 4.412, 23.193], [5.684, 8.227, 24.722], [9.184, 5.785, 24.663], [5.718, 4.564, 21.016], [4.473, 1.748, 18.689], [3.868, 4.266, 19.357], [5.573, 8.316, 19.291], [2.22, 8.468, 19.34], [7.352, 0.404, 20.523], [0.392, 7.476, 18.818], [7.437, 3.3, 22.898], [3.934, 5.825, 22.708], [0.437, 5.817, 22.71], [3.925, 9.705, 18.967], [0.435, 3.291, 22.9], [3.933, 7.076, 24.294], [5.681, 0.536, 24.66], [2.183, 9.661, 23.184], [3.913, 0.911, 14.292], [0.434, 8.541, 22.891], [2.187, 5.784, 24.664], [5.685, 4.416, 23.188], [7.677, 1.881, 19.247], [4.066, 0.664, 20.44], [7.358, 9.471, 19.01], [5.683, 9.664, 23.19], [9.188, 4.414, 23.192], [7.448, 5.832, 20.538], [5.721, 7.055, 20.822], [8.968, 7.21, 20.314], [1.958, 3.433, 19.492], [5.643, 9.746, 20.957], [2.182, 2.973, 24.721], [5.729, 1.801, 20.844], [3.934, 3.299, 22.903], [2.632, 5.084, 16.824], [2.018, 4.68, 21.066], [3.89, 5.863, 20.637], [6.777, 4.1, 14.971], [9.183, 0.533, 24.658], [3.935, 8.547, 22.905], [0.433, 0.567, 22.706], [9.211, 4.789, 21.132], [0.037, 2.439, 19.886], [7.433, 5.826, 22.71], [0.367, 4.787, 18.823], [8.824, 8.055, 18.41], [9.184, 2.975, 24.718], [5.682, 5.785, 24.662], [3.836, 7.2, 19.189], [7.434, 1.83, 24.287], [0.241, 6.065, 20.546], [7.433, 8.548, 22.903], [2.182, 0.531, 24.656], [3.933, 1.826, 24.289], [9.088, 3.046, 18.503], [2.191, 9.834, 21.0], [2.017, 7.119, 20.813], [8.923, 6.75, 16.856], [6.988, 6.961, 18.559], [6.623, 3.164, 16.202], [6.652, 6.091, 16.351], [2.02, 3.77, 16.386], [2.958, 2.978, 15.402], [2.08, 2.737, 17.556], [5.838, 1.891, 16.05], [9.99, 1.41, 17.549], [3.66, 8.047, 16.356], [0.607, 4.083, 15.936], [5.864, 4.094, 17.24], [9.805, 9.449, 17.154], [4.961, 7.451, 16.947], [0.652, 6.21, 16.981], [0.278, 0.122, 17.388], [3.725, 1.021, 16.709], [6.312, 4.502, 12.741], [3.259, 7.266, 15.06], [1.474, 0.231, 16.483], [4.536, 8.71, 13.388], [2.37, 7.898, 17.207], [7.59, 4.374, 19.138], [8.068, 3.023, 16.732]]}, "structure_after_r2SCAN": {"cell_angstrom": [10.5, 10.5, 30.0], "elements": "O O O O O O Si O O O O Si O Si O O O O O O Si Si O O O Si O O Si Si O O Si O O O Si Si O O O Si O Si O Si O O O O O Si Si Si O O Si Si O Si O Si O Si O O O Si O O O Si O Hf Hf O O Hf O Hf Hf O O Hf O O Hf O O O O O Hf Hf Hf O O O O O O Hf O Hf O O O Hf O Hf O Hf Hf Hf O O Hf O O O O O O Hf O O O O O O O O Hf O O O Hf Hf O O Hf Hf O O O O P Dy P O O O O P O O O O Dy P Dy Dy O O O O O O", "tags": "011100101001001010101011100101000010110010110100011001110010010011011101122211221122222221111111222122221222111221111121211112221121122121222111111111111111111111111111", "positions_angstrom": [[5.513, 0.102, 5.591], [1.816, 1.583, 10.741], [8.796, 8.66, 11.172], [6.469, 7.324, 10.301], [1.048, 9.253, 6.355], [4.401, 6.578, 8.479], [4.335, 3.481, 9.68], [0.268, 1.223, 5.55], [5.337, 0.315, 12.288], [9.171, 1.807, 7.536], [7.974, 6.078, 5.422], [4.117, 10.164, 13.075], [6.774, 4.021, 6.4], [9.333, 6.546, 8.164], [6.788, 2.565, 11.825], [2.059, 8.61, 8.668], [0.052, 0.159, 12.188], [5.366, 3.629, 8.482], [9.116, 6.571, 9.763], [2.837, 3.448, 9.042], [5.148, 7.701, 9.443], [8.251, 4.642, 6.2], [4.377, 4.782, 10.741], [7.748, 6.064, 12.056], [5.58, 6.302, 14.321], [6.03, 10.327, 8.605], [4.247, 4.987, 6.437], [6.473, 0.411, 10.038], [10.263, 1.562, 8.689], [2.286, 8.12, 10.167], [8.074, 7.434, 7.609], [4.642, 2.486, 6.183], [9.298, 1.867, 5.916], [9.106, 3.44, 5.478], [1.814, 1.969, 13.266], [2.879, 0.58, 6.09], [5.883, 1.406, 11.201], [2.954, 5.416, 11.333], [4.71, 0.629, 8.065], [7.489, 8.835, 5.495], [3.83, 9.273, 16.191], [4.408, 0.924, 6.475], [0.946, 8.779, 10.822], [3.275, 2.319, 13.885], [7.22, 0.104, 7.552], [4.252, 7.05, 13.813], [5.75, 8.758, 8.368], [9.016, 5.047, 7.59], [2.831, 7.26, 6.534], [4.286, 3.334, 13.27], [2.694, 10.189, 12.305], [1.318, 0.357, 6.47], [1.547, 7.996, 7.261], [1.653, 3.073, 10.13], [3.453, 6.166, 12.702], [1.876, 4.182, 11.332], [7.268, 7.373, 6.176], [4.265, 6.544, 6.857], [9.779, 0.331, 9.739], [5.257, 3.793, 6.869], [1.049, 0.831, 8.007], [8.035, 7.14, 10.891], [5.643, 7.14, 6.215], [7.098, 10.354, 5.94], [4.587, 2.154, 10.534], [3.935, 8.34, 10.396], [0.276, 7.023, 7.544], [1.53, 0.826, 12.137], [2.179, 6.522, 10.454], [0.206, 2.968, 9.398], [8.124, 0.929, 5.278], [10.063, 9.697, 10.914], [2.192, 1.425, 20.647], [0.237, 1.389, 24.358], [0.238, 6.644, 24.357], [5.49, 2.542, 24.78], [0.743, 9.879, 18.901], [5.553, 2.84, 19.437], [8.991, 7.794, 24.781], [8.988, 9.229, 23.253], [0.38, 0.284, 20.721], [9.057, 9.863, 21.032], [1.982, 7.792, 24.783], [7.237, 6.645, 24.362], [7.237, 0.14, 22.772], [3.737, 0.14, 22.77], [1.988, 3.978, 23.26], [5.488, 7.793, 24.789], [8.988, 5.351, 24.73], [5.526, 4.14, 21.086], [4.272, 1.343, 18.737], [3.676, 3.844, 19.432], [5.376, 7.899, 19.357], [2.043, 8.061, 19.425], [7.159, -0.006, 20.58], [0.217, 7.095, 18.904], [7.241, 2.866, 22.965], [3.737, 5.391, 22.775], [0.24, 5.382, 22.777], [3.742, 9.276, 19.097], [0.239, 2.857, 22.968], [3.737, 6.642, 24.361], [5.484, 0.102, 24.727], [1.986, 9.227, 23.252], [3.836, 0.779, 14.304], [0.237, 8.107, 22.958], [1.99, 5.349, 24.731], [5.489, 3.982, 23.256], [7.479, 1.459, 19.289], [3.87, 0.257, 20.502], [7.162, 9.069, 19.09], [5.487, 9.23, 23.257], [8.991, 3.98, 23.259], [7.252, 5.422, 20.602], [5.518, 6.634, 20.893], [8.786, 6.792, 20.394], [1.751, 3.023, 19.542], [5.461, 9.338, 21.04], [1.985, 2.539, 24.788], [5.53, 1.395, 20.906], [3.738, 2.865, 22.971], [2.481, 4.837, 16.929], [1.818, 4.243, 21.129], [3.693, 5.442, 20.699], [6.644, 3.909, 15.049], [8.986, 0.099, 24.725], [3.738, 8.113, 22.972], [0.237, 0.133, 22.773], [9.023, 4.371, 21.201], [-0.155, 2.03, 19.945], [7.236, 5.392, 22.777], [0.188, 4.409, 18.878], [8.646, 7.687, 18.511], [8.988, 2.541, 24.785], [5.486, 5.351, 24.73], [3.638, 6.768, 19.249], [7.238, 1.396, 24.354], [0.053, 5.644, 20.607], [7.237, 8.114, 22.97], [1.986, 0.097, 24.724], [3.736, 1.392, 24.356], [8.886, 2.647, 18.57], [1.976, 9.412, 21.081], [1.837, 6.692, 20.893], [8.741, 6.409, 16.949], [6.814, 6.56, 18.651], [6.464, 2.939, 16.252], [6.498, 5.844, 16.413], [1.889, 3.539, 16.427], [2.866, 2.796, 15.447], [1.92, 2.458, 17.559], [5.666, 1.678, 16.089], [9.794, 1.028, 17.608], [3.52, 7.828, 16.441], [0.49, 3.847, 15.947], [5.708, 3.844, 17.307], [9.655, 9.059, 17.233], [4.814, 7.236, 17.065], [0.473, 5.924, 17.015], [0.11, -0.248, 17.446], [3.54, 0.821, 16.692], [6.267, 4.429, 12.774], [3.195, 7.086, 15.108], [1.295, -0.093, 16.54], [4.453, 8.623, 13.449], [2.217, 7.618, 17.257], [7.394, 3.95, 19.237], [7.899, 2.736, 16.796]]}, "notes_on_the_results": {"known_limit": "Where our DFT code holds a lanthanide's 4f shell in the core, it uses pslibrary's PAW files with an added f projector. That projector was set by agreement with VASP, so a repeat in VASP isn't wholly independent. "}, "run_times": ["melt and quench of 2 cells with the learned potential PET-MAD, 64 runs (168 atoms): 2,572 to 6,268 s each on 4 vCPUs (AMD EPYC, Intel Xeon).", "r²SCAN relaxation in our DFT code, 128 runs (168 atoms): 143 to 1,090 s each on 16 vCPUs (AMD EPYC, Intel Xeon).", "HSE06 single point in our DFT code, 4 runs (168 atoms): 658 to 1,428 s each on 16 vCPUs (AMD EPYC, Intel Xeon)."]}